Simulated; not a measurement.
{"formula": "EuAmZrVO6", "space_group": "Cm", "property": "band gap", "method": {"name": "HSE06, without phonons or spin–orbit coupling", "program": "our DFT code", "known_error": "In our tests on three rock-salt chalcogenides of divalent europium, HSE06's gap was 1 to 1.5 eV narrower than the measured one, and we have no test on its other compounds."}, "notes": ["The least direct gap is taken within one spin.", "With divalent europium this gap depends on the code: VASP's is usually about 0.3 eV narrower than our DFT code's.", "With americium this gap may depend on the code: in our one test, of its diiodide, VASP's was 0.4 eV narrower than our DFT code's.", "HSE06 can hold up moments and open a false gap in a compound that is really a metal, as many with one d electron or a mixed valence are.", "HSE06 with spin–orbit coupling isn't set up here for magnets.", "Spin–orbit coupling, which is left out, splits a partly filled f shell, and may change this gap markedly.", "Coordinates of k are in the reciprocal axes of the conventional cell.", "The remaining notes are on the crystal's structure and ground state.", "Nearly all the compounds of Am from which the hull is built are copies of like elements' compounds, so a missing competing phase is likelier than usual.", "r²SCAN can make the volume of a compound of divalent Eu 5% too small.", "A partly filled 5f shell has several states in r²SCAN, and a calculation can end in one that is up to 0.1 eV per atom above the lowest, with another gap and another ranking of the magnetic orders. In our tests against measurement, r²SCAN bound trivalent americium too weakly, by about 0.8 eV for each Am atom, and tetravalent by 0.4. So it can make americium divalent where it really isn't.", "The ground state's moments on americium are the spins alone, without the orbital moments that spin–orbit coupling brings. In trivalent americium, the usual kind, the orbital moment cancels the spin, so americium may really have no moment.", "r²SCAN+U can choose the wrong magnetic order, or give one to a crystal that really has none.", "With a U, an order of the d orbitals can distort a crystal far more than it really does."], "caution": "The crystal's structure or ground state is in some doubt; see the notes after the results.", "values": {"band_gap_eV": 0.28, "gap_type": "indirect", "valence_top_at": "Γ", "conduction_bottom_at": "zone-boundary point k = (1, 0, 0)", "least_direct_gap_eV": 0.37, "least_direct_gap_at": "zone-boundary point k = (1, 0, 0)", "band_gap_with_spin_orbit_eV": null, "sizes_of_the_largest_moments_within_atomic_spheres_μB": {"Eu": 6.7, "Am": 5.56, "V": 1.52}}, "structure": {"cell": {"a": 9.745, "b": 5.622, "c": 5.704, "beta": 125.34}, "sites": [["Eu", "2a", 0, 0, 0], ["Am", "2a", 0.4938, 0, 0.4627], ["Zr", "2a", 0.2472, 0, 0.7334], ["V", "2a", 0.7478, 0, 0.2349], ["O", "2a", 0.5017, 0, 0.8934], ["O", "2a", 0.9932, 0, 0.5705], ["O", "4b", 0.1942, 0.2566, 0.4283], ["O", "4b", 0.3008, 0.252, 0.0453]], "relaxed_in": "r²SCAN+U (U = 1 eV on V)", "starting_structure": "a guess, made by putting other elements into another crystal's structure, with its cell estimated from like compounds, by learned potentials and a fit to DFT's volumes"}, "ground_state": {"method": "r²SCAN+U", "program": "our DFT code", "energy_above_hull_meV_per_atom": 18, "band_gap_eV": 0.0, "band_gap_with_spin_orbit_eV": 0.0, "magnetic_order": "ferromagnetic", "kind_of_order_is_decided_in_this_method": false}, "notes_on_the_results": {"notes": ["Both edges belong to the majority spin.", "The remaining notes are on the crystal's structure and ground state.", "The crystal's relaxation began in space group F-43m with 10 atoms in the primitive cell, and didn't keep that symmetry.", "The magnetic order is undecided, since the lowest states are too close to rank with confidence.", "r²SCAN puts europium's filled 4f states too high, which often closes a gap, and then makes its magnetic order unreliable. In that functional the crystal's electrons nearly fill whole bands, so the real one may well be a semiconductor. r²SCAN puts the filled 5f levels of americium too high and the empty ones too low, which can close a gap, and then makes its magnetic order unreliable."]}, "run_times": {"this_property": ["Our DFT code, HSE06 single point with band energies, 3 runs (10 atoms, 5×5×5 k-mesh, spin-polarised): from 11 min (bands at 5 k-points) to 15 min (bands at 10 k-points) on 16 vCPUs (Intel Xeon), summing to 37 min.", "Our DFT code, PBEsol+U single point, 2 runs (10 atoms, 3×3×3 k-mesh, spin-polarised): 26 to 44 s each on 4 vCPUs (Intel Xeon).", "Our DFT code, PBEsol+U search for the lowest filling of the orbitals (10 atoms, 3×3×3 k-mesh, spin-polarised, light settings): 2.6 min on 4 vCPUs (Intel Xeon).", "Together these used 10 vCPU-hours."]}}